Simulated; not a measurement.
{"formula": "Ba2NiTe4O10Cl2", "space_group": "P-1", "property": "dielectric response", "method": {"name": "r²SCAN+U (U = 2.4 eV on Ni) finite displacements for the vibrations and the Born charges, by forces and Berry phases, and HSE06 perturbation theory for the electronic permittivity, at 0 K, in its magnetic order", "program": "dft", "known_error": "In our tests of this method on magnetic insulators in which HSE06 gave a value, most of them with a U, the electronic permittivity was typically 5% from the measured one (12 crystals, whose mean errors reached 10%), and the static one typically 7% (15, many measured at room temperature, whose mean errors reached 21%)."}, "notes": ["Perturbation theory here doesn't take r²SCAN with spin, so the electronic permittivity is HSE06's, on the same structure.", "The indices and the reflectance, at normal incidence, hold well below the gap and above the vibrations, and the polarisability is by Clausius and Mossotti's relation. A single permittivity is a mean over directions, and the single index and the reflectance follow from the mean electronic permittivity. The principal indices are listed lowest first, and the birefringence is their spread.", "Tensors have x along a and y in the plane of a and b, and a Born tensor is that of the atom at its site's listed position, with a row for each direction of the field. An element's sites are numbered in the structure's order.", "The listed frequencies are harmonic, at Γ and transverse, with each degenerate set given once. Stability away from Γ wasn't calculated.", "The values leave out spin–orbit coupling.", "The remaining notes are on the crystal's structure and ground state.", "In our tests on oxides of divalent Mn or Ni, the gap in r²SCAN with a U was mostly too narrow, by up to 1.8 eV.", "r²SCAN+U can choose the wrong magnetic order, or give one to a crystal that really has none."], "structure": {"cell": {"a": 5.531, "b": 7.846, "c": 8.992, "alpha": 92.51, "beta": 101.71, "gamma": 111.06}, "sites": [["Ba", "2i", 0.2875, 0.1661, 0.3883], ["Ni", "1a", 0, 0, 0], ["Te", "2i", 0.0478, 0.6267, 0.362], ["Te", "2i", 0.4725, 0.8129, 0.1024], ["Cl", "2i", 0.1449, 0.3323, 0.0897], ["O", "2i", 0.1352, 0.8373, 0.4951], ["O", "2i", 0.1621, 0.0725, 0.8154], ["O", "2i", 0.2363, 0.5104, 0.4963], ["O", "2i", 0.3759, 0.0221, 0.1144], ["O", "2i", 0.4032, 0.7569, 0.3037]], "relaxed_in": "r²SCAN+U (U = 2.4 eV on Ni)", "starting_structure": "a calculated one from the Open Quantum Materials Database"}, "values": {"static_permittivity": 15.9, "electronic_permittivity": 3.58, "ionic_permittivity": 12.3, "refractive_index": 1.89, "principal_refractive_indices": [1.777, 1.871, 2.019], "birefringence": 0.242, "reflectance_below_the_gap": 0.095, "electronic_polarisability_Å3_per_formula_unit": 39.0, "static_permittivity_tensor": [[13.9, 5.7, -6.9], [5.7, 18.5, -9.0], [-6.9, -9.0, 15.2]], "electronic_permittivity_tensor": [[3.62, 0.14, -0.24], [0.14, 3.65, -0.36], [-0.24, -0.36, 3.47]], "born_charges_e": [{"site": "Ba", "mean": 2.8, "tensor": [[2.75, 0.05, 0.23], [-0.06, 2.74, 0.22], [0.08, 0.23, 2.9]]}, {"site": "Ni", "mean": 2.04, "tensor": [[2.59, 0.16, -0.41], [-0.04, 2.07, -0.17], [-0.16, 0.08, 1.46]]}, {"site": "Te1", "mean": 3.71, "tensor": [[3.46, 0.59, -1.06], [0.9, 4.23, -1.13], [-1.48, -1.49, 3.45]]}, {"site": "Te2", "mean": 3.87, "tensor": [[4.03, 0.57, -0.72], [0.35, 3.58, -1.59], [-0.19, -1.33, 4.0]]}, {"site": "Cl", "mean": -1.38, "tensor": [[-1.29, 0.13, -0.07], [0.14, -1.56, -0.22], [-0.06, -0.18, -1.29]]}, {"site": "O1", "mean": -1.75, "tensor": [[-1.53, 0.36, 0.4], [0.02, -2.27, -0.47], [0.34, -0.11, -1.44]]}, {"site": "O2", "mean": -1.9, "tensor": [[-2.67, -0.96, -0.43], [-0.38, -1.39, 0.09], [-0.16, 0.02, -1.65]]}, {"site": "O3", "mean": -2.0, "tensor": [[-1.7, -0.39, 0.33], [-0.07, -2.26, 1.37], [0.15, 0.79, -2.04]]}, {"site": "O4", "mean": -2.01, "tensor": [[-2.11, 0.53, 0.39], [0.44, -2.21, 0.41], [-0.04, 0.96, -1.71]]}, {"site": "O5", "mean": -2.36, "tensor": [[-2.22, -0.95, 1.14], [-1.33, -1.9, 1.41], [1.43, 1.09, -2.95]]}], "infrared_active_frequencies_cm-1": [56, 69, 89, 102, 111, 124, 136, 136, 140, 157, 168, 193, 201, 227, 256, 270, 321, 347, 366, 406, 425, 456, 573, 650, 663, 740, 756], "permittivity_that_each_adds": [0.87, 0.91, 2.92, 0.73, 0.5, 0.09, 1.65, 0.02, 0.34, 0.09, 0.19, 0.42, 0.33, 0.07, 1.42, 0.61, 0.25, 0.07, 0.04, 0.08, 0.01, 0.07, 0.29, 0.05, 0.18, 0.06, 0.02], "other_optical_frequencies_cm-1": [61, 76, 90, 100, 102, 105, 114, 119, 138, 152, 182, 186, 202, 212, 239, 309, 332, 341, 366, 369, 437, 470, 629, 640, 654, 739, 762], "highest_polar_longitudinal_frequency_cm-1": 774}, "ground_state": {"method": "r²SCAN+U", "program": "dft", "energy_above_hull_meV_per_atom": 0, "magnetic_order": "antiferromagnetic"}, "notes_on_the_results": {"notes": ["Of the 12.3 that the ions add to the mean permittivity, 2.92 comes from the vibration at 89 cm⁻¹ (kinetic energy 47% Te, 23% Ba and 16% Cl), 1.65 from that at 136 cm⁻¹ (30% Ba, 30% O, 15% Ni, 13% Te and 13% Cl) and 1.42 from that at 256 cm⁻¹ (66% O and 27% Ni). The lowest vibration that adds 0.1 or more is at 56 cm⁻¹ (36% Te, 30% Ba and 17% O), and adds 0.87. The polar vibrations' mean frequency, weighted by what each adds and taken over inverse squares, is 104 cm⁻¹.", "The lowest optical vibration's kinetic energy is 36% Te, 30% Ba and 17% O, and the highest one's 91% O.", "The structure's symmetry forbids piezoelectricity.", "For comparison, the crystal was relaxed again and calculated wholly in PBEsol, with a U of 6.2 eV on Ni. Its volume there is 2.9% smaller. Its gap on the k-mesh is then 3.31 eV. That gives a mean electronic permittivity of 4.14 and a static one of 16.8, with the lowest vibration at 52 cm⁻¹. That relaxation, and any run in PBEsol with phonons or Berry phases, count in this record's times, but not in its values."]}, "run_times": {"this_property": ["r²SCAN+U finite-difference Γ-point phonons with their ground state (38 atoms, 18 k-points, spin-polarised): 25 min on 16 vCPUs (AMD EPYC).", "r²SCAN+U single point with Berry-phase polarisation, 58 runs (38 atoms, 18 k-points, spin-polarised): 19 to 58 s each on 16 vCPUs (AMD EPYC), summing to 42 min.", "HSE06 single point (38 atoms, 6 k-points, spin-polarised): 54 s on 16 vCPUs (AMD EPYC).", "HSE06 DFPT permittivity and Born charges with their ground state (38 atoms, 6 k-points, further k-points of its own for the field's response, spin-polarised): 9.3 min on 32 vCPUs (AMD EPYC).", "PBEsol+U single point, 2 runs (38 atoms, spin-polarised): 19 s (18 k-points) and 42 s (60 k-points) on 16 vCPUs (AMD EPYC).", "PBEsol+U relaxation (38 atoms, 18 k-points, spin-polarised, 8 steps): 35 s on 16 vCPUs (AMD EPYC).", "PBEsol+U single point with band energies, 3 runs (38 atoms, 60 k-points, spin-polarised): from 38 s (bands at 15 k-points) to 2.0 min (bands at 94 k-points) on 16 vCPUs (AMD EPYC), summing to 4.1 min.", "PBEsol+U DFPT Γ-point phonons, permittivity and Born charges with their ground state (38 atoms, 18 k-points, further k-points of its own for the field's response, spin-polarised): 4.7 min on 16 vCPUs (AMD EPYC).", "Together these used 26 vCPU-hours."]}}